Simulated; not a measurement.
{"formula": "TlCdFe2Br8", "space_group": "P1", "property": "magnetic ground state among collinear orders", "method": {"name": "r²SCAN+U+rVV10 (U = 2.5 eV on Fe)", "program": "dft", "known_error": "On oxides and halides with a U in our tests, it told rightly whether a magnet has a net moment or is an antiferromagnet in 158 of 184, missed measured ordered moments by 0.3 μB on average, and gave an order to 10 of 11 that really have none. Its competing phases and elements may have used any of our builds. Put on one zero, their energies agreed within 0.13 meV per atom in nine of ten, but about one magnetic run in fifty ended in another state."}, "notes": ["The moments are spins alone, and a site's is that within a sphere whose radius is about 0.4 of its atom's shortest bond.", "A label such as Fe1 counts that element's sites, in the structure's order.", "The values with spin–orbit coupling rest on a further run, with no atom moved and the spins started along c. All the others leave it out.", "In our tests on five chlorides and bromides, the gap in r²SCAN with a U was up to 1.5 eV too narrow.", "With a U, an order of the d orbitals can distort a crystal far more than it really does."], "caution": "Some of these results are doubtful; see the notes after them.", "structure": {"cell": {"a": 6.546, "b": 6.562, "c": 9.54, "alpha": 83.18, "beta": 84.05, "gamma": 70.88}, "sites": [["Tl", "1a", 0, 0, 0], ["Cd", "1a", 0.0369, 0.9373, 0.4736], ["Fe", "1a", 0.3961, 0.3069, 0.2658], ["Fe", "1a", 0.63, 0.5371, 0.7061], ["Br", "1a", 0.2441, 0.668, 0.7125], ["Br", "1a", 0.2709, 0.1928, 0.5031], ["Br", "1a", 0.2849, 0.713, 0.2619], ["Br", "1a", 0.3668, 0.2144, 0.0345], ["Br", "1a", 0.7372, 0.1553, 0.6971], ["Br", "1a", 0.7431, 0.5998, 0.9148], ["Br", "1a", 0.7612, 0.6871, 0.4919], ["Br", "1a", 0.7983, 0.2333, 0.2774]], "relaxed_in": "r²SCAN+U+rVV10 (U = 2.5 eV on Fe)", "starting_structure": "a calculated one from the Alexandria database"}, "values": {"magnetic_order": "antiferromagnetic", "kind_of_order_is_decided_in_this_method": true, "net_moment_μB_per_formula_unit": 0.0, "site_moments_μB": {"Fe1": [3.53, -3.53], "Fe2": [3.87, -3.87], "Br7": [0.12, -0.12], "Br4": [0.04, -0.04], "Br6": [0.15, -0.15], "Br5": [0.12, -0.12], "Br1": [0.11, -0.11], "Br8": [0.03, -0.03]}, "with_spin_orbit": {"sizes_of_spin_moments_μB": {"Fe": {"from": 3.52, "to": 3.86}, "Br": {"from": 0.02, "to": 0.15}}}, "without_it_on_the_same_k_points": {"sizes_of_spin_moments_μB": {"Fe": {"from": 3.53, "to": 3.87}, "Br": {"from": 0.02, "to": 0.15}}}, "list_of_orders": [{"order": "spins opposed in all of the Fe–Fe pairs at 5.15 Å, none at 5.56 Å and half at 6.07 Å", "energy_meV_per_magnetic_atom": -3.9}, {"order": "the ground state's order (spins opposed in none of the Fe–Fe pairs at 5.15 Å, none at 5.56 Å and half at 6.07 Å)", "energy_meV_per_magnetic_atom": -3.2}, {"order": "spins opposed in all of the Fe–Fe pairs at 5.15 Å, all at 5.56 Å and half at 6.07 Å", "energy_meV_per_magnetic_atom": -3.2}, {"order": "spins opposed in none of the Fe–Fe pairs at 5.15 Å, all at 5.56 Å and half at 6.07 Å", "energy_meV_per_magnetic_atom": -2.6}, {"order": "parallel spins", "energy_meV_per_magnetic_atom": 0}]}, "ground_state": {"method": "r²SCAN+U+rVV10", "program": "dft", "energy_above_hull_meV_per_atom": 77}, "notes_on_the_results": {"notes": ["By their coarse meshes of k-points, the list's energies can be several meV off.", "The crystal's relaxation began in space group C2/m with 12 atoms in the primitive cell, and didn't keep that symmetry.", "Spins are parallel out to 6.06 Å, and opposed in all of the Fe1–Fe2 pairs at 6.10 Å and in all of the Fe1–Fe1 pairs at 6.55 Å. The spins form alternating (1 −2 0) layers, 2.5 Å apart.", "This is the lowest state found from 13 collinear starts. The list's distances and energies, per Fe, are from rougher runs with fewer k-points, on the structure relaxed from parallel spins. With the two compared states relaxed and with the full k-points, this state lies 4.8 meV per Fe below parallel spins. The order that is lowest in the list ends 1.0 meV per Fe above this one. The list leaves out further states, from −2.3 up.", "The electrons with a U may settle in several states, and this is the lowest that a search found in this cell. The orbitals with a U have less symmetry than the starting structure, and the atoms were free to follow. A run that starts from free atoms' orbitals, with high parallel spins, ends instead in a metal. That lies 4 meV per atom above the lowest state that a search of the orbitals finds, with both on a starting guess that a learned potential had relaxed and DFT hadn't."]}}